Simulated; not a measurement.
{"formula": "Cu2SiO3", "space_group": "Cmc2_1", "property": "elastic stiffness", "method": {"name": "r²SCAN, from the stresses under strains of about 1% with the atoms relaxed, at 0 K", "program": "dft", "known_error": "In our tests of r²SCAN on semiconductors and insulators without moments, the bulk modulus was typically 6% from the measured one (167 crystals), and the shear modulus 4%, mostly too high (57)."}, "notes": ["The constants are the independent ones, in Voigt's notation, with x along a and y in the plane of a and b.", "The first three moduli are a polycrystal's, as Hill's means of Reuss's and Voigt's bounds, and they give the sound speeds and the Debye temperature. The hydrostatic bulk modulus is a single crystal's, in the limit of zero pressure. The minimum conductivity is Cahill's estimate of what vibrations alone would carry in the same solid fully disordered, at high temperature, and isn't the crystal's.", "An elastically stable crystal can still have unstable vibrations.", "The remaining notes are on the crystal's structure and ground state.", "r²SCAN binds monovalent Cu in oxides too weakly against divalent Cu and the metal, by about 0.1 eV for each Cu atom in our test against measurement. So it makes Cu₂O unstable against CuO and Cu, though the real one is stable.", "r²SCAN puts Cu's and Ag's filled d levels too high, so such a compound's gap is typically 0.8 to 1.5 eV too narrow, and can close."], "caution": "The crystal's structure or ground state is in some doubt; see the notes after the results.", "structure": {"cell": {"a": 10.842, "b": 5.227, "c": 5.051}, "sites": [["Cu", "8b", 0.2375, 0.0981, 0], ["Si", "4a", 0, 0.33, 0.5555], ["O", "4a", 0, 0.4152, 0.8668], ["O", "8b", 0.126, 0.1753, 0.4935]], "relaxed_in": "r²SCAN", "starting_structure": "a calculated one from the Open Quantum Materials Database"}, "values": {"bulk_modulus_GPa": 66.8, "shear_modulus_GPa": 16.1, "young_modulus_GPa": 44.8, "poisson_ratio": 0.39, "elastically_stable": true, "elastic_constants_GPa": {"C11": 253, "C12": 102, "C13": 24.1, "C22": 99.7, "C23": 21.1, "C33": 75.9, "C44": 34.8, "C55": 4.3, "C66": 1.6}, "density_g_per_cm3": 4.72, "hydrostatic_bulk_modulus_GPa": 53.3, "bulk_modulus_bounds_GPa": [53.3, 80.4], "shear_modulus_bounds_GPa": [5.3, 26.9], "universal_anisotropy_index": 21, "bulk_over_shear_modulus": 4.15, "young_moduli_along_x_y_z_GPa": [149, 56.8, 71.4], "linear_compressibilities_along_x_y_z_per_TPa": [-0.35, 8.05, 11.0], "longitudinal_sound_speed_km_per_s": 4.33, "transverse_sound_speed_km_per_s": 1.85, "mean_sound_speed_km_per_s": 2.09, "debye_temperature_K": 272, "minimum_lattice_thermal_conductivity_W_per_m_K": 0.86}, "ground_state": {"method": "r²SCAN", "program": "dft", "energy_above_hull_meV_per_atom": 149, "magnetic_order": "none"}, "notes_on_the_results": {"notes": ["The crystal is so anisotropic that its polycrystal's moduli are only a rough guide. The stiffness against the strain ε₆ is so near zero that a small error could make the crystal unstable.", "The remaining notes are on the crystal's structure and ground state.", "The crystal's relaxation moved far from the starting structure."]}, "run_times": {"this_property": ["r²SCAN relaxation in a fixed cell for the elastic constants, 6 runs (12 atoms, 128 k-points): from 11 s (5 steps) to 19 s (6 steps) on 16 vCPUs (AMD EPYC), summing to 86 s.", "r²SCAN relaxation in a fixed cell for the elastic constants (12 atoms, 128 k-points, 1 step): 19 s on 4 vCPUs (AMD EPYC).", "Together these used 24 vCPU-minutes."]}}